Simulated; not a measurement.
{"formula": "Ba3SrBe2O6", "space_group": "P-3m1", "property": "effective masses", "method": {"name": "r²SCAN without spin–orbit coupling or phonons, as the bare bands' conductivity masses, averaged over each edge's carriers at 300 K", "program": "The DFT code and BoltzTraP2 26.3.1", "known_error": "In our tests against HSE06 with spin–orbit coupling, r²SCAN's mean masses were 8% off for the electrons of 12 semiconductors and 13% off for the holes of nine, which were mostly too light."}, "notes": ["A carrier's mass is the harmonic mean over directions.", "The distance to the next band is the least at one k-point, among the states within 0.1 eV of the edge.", "The remaining notes are on the crystal's structure and ground state.", "The gap in r²SCAN is typically 20 to 30% too narrow, by our tests."], "structure": {"cell": {"a": 5.886, "c": 6.936}, "sites": [["Ba", "1a", 0, 0, 0], ["Ba", "2d", "1/3", "2/3", 0.3145], ["Sr", "1b", 0, 0, 0.5], ["Be", "2d", "1/3", "2/3", 0.7434], ["O", "6i", 0.1833, 0.8167, 0.7248]], "relaxed_in": "r²SCAN", "starting_structure": "a calculated one from the Alexandria database"}, "values": {"electron_mass_mₑ": 0.5, "electron_masses_by_direction_mₑ": {"in the ab plane": 0.68, "along c": 0.33}, "electron_density_of_states_mass_mₑ": 0.52, "effective_density_of_conduction_states_at_300_K_per_cm3": 9.5e+18, "conduction_bottom_at": "Γ", "distance_to_the_next_conduction_band_eV": 1.07, "hole_mass_mₑ": 1.7, "hole_masses_by_direction_mₑ": {"in the ab plane": 1.2, "along c": 21}, "hole_density_of_states_mass_mₑ": 2.5, "effective_density_of_valence_states_at_300_K_per_cm3": 1e+20, "valence_top_at": "Γ", "distance_to_the_next_valence_band_eV": 0.1}, "ground_state": {"method": "r²SCAN", "program": "dft", "energy_above_hull_meV_per_atom": 92, "magnetic_order": "none"}, "run_times": {"this_property": ["r²SCAN single point with band energies, 2 runs (12 atoms, 4×4×4 k-mesh): 11 s (bands at 31 k-points) and 15 s (bands at 38 k-points) on 4 vCPUs (Intel Xeon).", "r²SCAN single point with band energies, 4 runs (12 atoms, 4×4×4 k-mesh): from 6 s (bands at 143 k-points) to 28 s (bands at 320 k-points) on 16 vCPUs, summing to 60 s.", "BoltzTraP2, band interpolation and Boltzmann transport (12 atoms, 7 bands, 339 irreducible k-points): 13 s on 4 vCPUs (AMD EPYC).", "Together these used 19 vCPU-minutes."]}}